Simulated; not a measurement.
{"step": "SiCl2N(C(CH3)(NCH(CH3)2))(CH(CH3)2)* → SiClN(C(CH3)(NCH(CH3)2))(CH(CH3)2)* + Cl*", "face": "CoSi(100)", "about": "Part of a network of reactions for the thermal atomic layer deposition of CoSi on itself. The slab was cut from the crystal at rev-vdW-DF2's lattice (a = 4.419 Å), and is 7.5 Å thick, with its lowest 50% of atoms held and Co and Si outermost. In rev-vdW-DF2 it had the lowest surface energy, by only 1 to 3%, of 29 endings of 6 low-index faces that aren't polar, each in its smallest cell, at chemical potentials midway between those of the film's equilibria with its two neighbouring solids. In rev-vdW-DF2's tests of this slab with Cl, CO and an adatom, a finer k-mesh than the energies' moved an energy of adsorption by up to 0.008 eV (0.5%), a wider cell (where the site was the same) by 0.005 eV (0.3%), and more held layers by 0.01 eV (0.7%), where the percentages are of those energies' mean size. The clean slab has no moment in rev-vdW-DF2, but r²SCAN+rVV10 has a magnetic state that is 20 meV an atom lower, which isn't used.", "method": "Plane-wave PAW DFT in our DFT code. rev-vdW-DF2 made the structures and vibrations, from starts that learned potentials proposed, and r²SCAN+rVV10, optB88-vdW and RPBE are single points on those structures. optB88-vdW is close kin to rev-vdW-DF2, so their agreement shows little, and RPBE has no dispersion, so it binds large fragments too weakly. A star marks what is adsorbed. Each fragment is alone in its cell on a clean face, where a film that grows is crowded and rough. Energies are electronic, with no zero-point energy unless they say so. The slab is Co64Si64, with its lowest 64 atoms held, in a cell of 1.56 nm² by 25 Å, with a dipole correction. Its k-mesh is 2×2 shifted for structures and 2×2 shifted for energies, which are extrapolated from a Gaussian smearing of 0.2 eV. Each energy had a search for lower electronic states. rev-vdW-DF2's also tested for a magnet, and the other methods have spin only where it found one. Wavenumbers are with the slab held still, so by the reduced mass the stretch of a bond to one of its atoms is too low, by up to about half where that atom is much the lighter. Reactants and products are each at their lowest found, and apart, from runs that aren't among those timed here. Atoms count as bonded within 1.22 times the sum of their covalent radii plus 0.1 Å, and hollows of different stacking aren't told apart.", "search": "The learned potential PET-MAD began 18 scans and 40 guesses with the bonds half made, and refined the lowest, which it also tried at 24 other places. Another learned potential climbed from 32 copies of the lowest tops. DFT tried 3 of the lowest paths, and a lower one may exist. Moves between sites and conformers are taken to be faster than the step. One calculator jumped between all these structures, which is the likely cause of any warning on its trajectory's energy.", "known_errors": ["Against 15 barriers of small molecules on Ru, Rh, Ir and NiAl, derived from measurements (three are those of functionals that match molecular beams, one of them RPBE), the mean absolute error was 0.41 eV (46% of the mean size) in rev-vdW-DF2, 0.50 (55%) in r²SCAN+rVV10, 0.35 (39%) in optB88-vdW and 0.16 (18%) in RPBE. On average rev-vdW-DF2 put the 7 from the gas 0.56 eV (77%) too low, the 5 splittings on the surface 0.29 eV (31%) too low and the 3 recombinations 0.28 eV (22%) too high. In rev-vdW-DF2, 29 differences between them of over 0.2 eV (0.87 on average) were 58% off, and 86% had the right sign. So rev-vdW-DF2 missed our pass mark (0.2 eV and 25%, with differences under 50% off and 85% right in sign). RPBE met it. Trends between faces are barely tested. No measured case had a halogen, a precursor or a large ligand, or was on Mo or a silicide.", "A random 162 steps were searched again on PET-MAD alone, about three times as hard and from another seed. In rev-vdW-DF2 its top was over 0.1 eV lower (about 14% of a typical barrier) in 24, and that much higher in 11. Only 10 of the lower ones were converged saddles that lead to the products, and those were at most 0.5 eV lower.", "As a test of the program alone, VASP made r²SCAN+rVV10 single points on the same structures for 1099 steps of smaller fragments without spin. Its barriers differed from our DFT code's by a mean 0.004 eV (0.6% of their mean size), and by at most 0.03."], "outcome": "The top is a saddle that was converged on DFT's forces, with a negative curvature along its mode. DFT relaxations from its two sides gave the structures before and after it. Those could stop at 0.05 eV/Å, so either may be a shelf and no true minimum.", "top_above_the_reactants_eV": {"rev-vdW-DF2": 0.47, "r²SCAN+rVV10": 0.51, "optB88-vdW": 0.47, "RPBE": 0.52, "range": "0.05 eV, 10% of their mean size (0.04 eV without RPBE)"}, "reaction_energy_eV": {"rev-vdW-DF2": 0.12, "r²SCAN+rVV10": 0.03, "optB88-vdW": 0.26, "RPBE": -0.04, "range": "0.30 eV, 267% of their mean size (0.23 eV without RPBE)", "signs": "differ, but only by RPBE's"}, "rates": {"about": "By transition-state theory, at kT/h over the highest in free energy of the top and the two sides, with no tunnelling, diffusion or count of equivalent paths. Where two fragments meet, a constant is per site, and is to be multiplied by both coverages. The adsorbate's atoms vibrate harmonically on a rigid slab, with imaginary modes and those under 50 cm⁻¹ raised to that, which understates the entropy of what is loosely bound.", "°C": [200, 300, 400], "forward": {"rev-vdW-DF2_zero_point_change_to_the_top_eV": -0.02, "rev-vdW-DF2_prefactor_over_the_top_at_300_°C_per_s": "3.3e+12", "log10_rate_constant_per_s": {"rev-vdW-DF2": [7.7, 8.6, 9.2], "r²SCAN+rVV10": [7.3, 8.2, 8.9], "optB88-vdW": [7.7, 8.6, 9.2], "RPBE": [7.2, 8.1, 8.8], "range": [0.5, 0.5, 0.4], "range_without_RPBE": [0.4, 0.4, 0.3]}}, "backward": {"rev-vdW-DF2_zero_point_change_to_the_top_eV": 0.02, "rev-vdW-DF2_prefactor_over_the_top_at_300_°C_per_s": "7.7e+11", "log10_rate_constant_per_s": {"rev-vdW-DF2": [8.1, 8.7, 9.2], "r²SCAN+rVV10": [6.6, 7.5, 8.2], "optB88-vdW": [9.5, 9.9, 10.2], "RPBE": [5.8, 6.8, 7.6], "range": [3.7, 3.1, 2.6], "range_without_RPBE": [2.9, 2.4, 2.0]}}}, "in_rev-vdW-DF2": {"apart": {"SiCl2N(C(CH3)(NCH(CH3)2))(CH(CH3)2)*": "N to 1 Co; N to 1 Si; Si to 1 Co and 1 Si", "SiClN(C(CH3)(NCH(CH3)2))(CH(CH3)2)*": "N to 1 Si; H to 1 Co; Si to 2 Co and 3 Si; Cl to 1 Co", "Cl*": "Cl to 1 Co and 1 Si"}, "along_the_path": {"before": {"eV_against_the_top_on_the_structures_mesh": -0.31, "parting_Si28–Cl29_Å": 2.27, "bonded": "N to 1 Co; N to 1 Si; Si to 1 Co and 1 Si; Cl to 1 Co"}, "top": {"eV_against_the_top_on_the_structures_mesh": 0.0, "parting_Si28–Cl29_Å": 3.53, "bonded": "N to 1 Co; N to 1 Si; Si to 1 Co and 1 Si; Cl to 1 Co"}, "after": {"eV_against_the_top_on_the_structures_mesh": -0.49, "parting_Si28–Cl29_Å": 6.2, "bonded": "N to 1 Co; N to 1 Si; Si to 2 Co and 2 Si; Cl to 1 Co and 1 Si"}}, "at_the_top": {"bonds_to_the_slab_Å": {"N6–Co(s)": [1.98], "N17–Si(s)": [2.17], "Si28–Co(s)": [2.08], "Si28–Si(s)": [2.7], "Cl29–Co(s)": [2.24]}, "own_bonds_Å": {"C1–C5": 1.5, "C5–N6": 1.3, "N6–C7": 1.51, "C7–C9": 1.53, "C7–C13": 1.53, "C5–N17": 1.45, "N17–C18": 1.55, "C18–C20": 1.53, "C18–C24": 1.52, "N17–Si28": 1.89, "Si28–Cl30": 2.09}, "bader_charge_e": -0.48, "bader_charges_e": {"C1": 0.02, "C5": 0.91, "N6": -1.08, "C7": 0.28, "C9": 0.01, "C13": 0.02, "N17": -1.41, "C18": 0.24, "C20": 0.02, "C24": 0.01, "Si28": 1.56, "Cl29": -0.59, "Cl30": -0.73}, "work_function_eV": {"clean": 4.79, "with_it": 4.11}, "d_band_centre_of_the_bonded_atoms_when_clean_eV": -1.05, "largest_move_of_a_slab_atom_Å": 0.16, "wavenumbers_cm-1": "41i 43 57 74 74 101 111 124 133 141 145 153 179 197 200 209 212 228 235 250 256 265 302 306 337 358 375 405 438 455 529 542 592 609 688 747 771 850 870 903 905 913 925 937 996 1002 1085 1100 1107 1122 1137 1145 1169 1273 1318 1341 1344 1347 1351 1356 1369 1375 1414 1415 1423 1427 1430 1438 1443 1447 1456 1458 1551 2925 2931 2937 2942 2954 2954 2964 2985 2997 3003 3012 3014 3021 3028 3042 3066 3103", "structure_Å": "C1 0.00 0.00 4.15; H2 -0.59 0.70 4.75; H3 0.05 -0.96 4.67; H4 1.03 0.39 4.10; C5 -0.55 -0.16 2.76; N6 -1.01 0.79 2.02; C7 -1.17 2.18 2.57; H8 -1.43 2.77 1.68; C9 0.09 2.84 3.14; H10 0.30 2.58 4.19; H11 0.97 2.60 2.53; H12 -0.06 3.93 3.10; C13 -2.40 2.28 3.49; H14 -3.29 1.88 2.98; H15 -2.28 1.74 4.44; H16 -2.58 3.34 3.71; N17 -0.58 -1.52 2.25; C18 -1.79 -2.30 2.84; H19 -1.94 -3.10 2.10; C20 -1.55 -2.95 4.20; H21 -0.62 -3.53 4.25; H22 -1.56 -2.21 5.02; H23 -2.37 -3.66 4.38; C24 -3.04 -1.44 2.91; H25 -3.90 -2.10 3.09; H26 -3.23 -0.88 1.98; H27 -3.00 -0.72 3.74; Si28 1.06 -2.42 2.02; Cl29 -0.80 -5.41 2.21; Cl30 1.96 -2.74 3.88; Co(s) -1.44 0.67 0.09; Si(s) -0.55 -1.44 0.08; Co(s) 1.65 -2.50 0.02; Co(s) -1.42 -5.61 0.06"}}, "notes": ["Whatever has over nine atoms other than H is in a wider cell than the rest. Each energy is taken against its own cell's clean slab."], "run_times": ["a search for a fragment's poses with the learned potential PET-MAD (158 atoms): 1,561 s on 16 vCPUs (Intel Xeon).", "a search for a step's saddles with the learned potential PET-MAD (158 atoms): 1,604 s on 16 vCPUs (AMD EPYC).", "rev-vdW-DF2 search for a saddle and its ends in our DFT code, with the learned potential PET-MAD choosing the steps (158 atoms): 1,439 s on 16 vCPUs (AMD EPYC).", "rev-vdW-DF2 relaxation of a slab in our DFT code (128 atoms): 64 s on 16 vCPUs (AMD EPYC).", "rev-vdW-DF2 single point on a slab in our DFT code, with a search for lower electronic states, 3 runs (128 to 158 atoms): 55 to 8,656 s each on 16 vCPUs (AMD EPYC, Intel Xeon).", "r²SCAN+rVV10 single point on a slab in our DFT code, with a search for lower electronic states, 2 runs (128 to 158 atoms): 196 to 260 s each on 16 vCPUs (AMD EPYC).", "optB88-vdW single point on a slab in our DFT code, with a search for lower electronic states, 2 runs (128 to 158 atoms): 63 to 82 s each on 16 vCPUs (AMD EPYC, Intel Xeon).", "RPBE single point on a slab in our DFT code, with a search for lower electronic states, 2 runs (128 to 158 atoms): 44 to 59 s each on 16 vCPUs (AMD EPYC, Intel Xeon).", "searches for saddles and their ends with a learned potential, and not DFT (158 atoms): 50 s on one shared H100.", "rev-vdW-DF2 force constants of an adsorbate by finite differences in our DFT code, 5 runs (158 atoms): 1,009 to 6,711 s each on 16 vCPUs (AMD EPYC, Intel Xeon)."]}